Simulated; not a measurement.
{"formula": "C18H16MnN5O4", "space_group": "P-1", "property": "band gap and magnetic moments under pressure", "method": {"name": "r²SCAN+rVV10, from cells of slightly less and more volume with the shape and atoms relaxed, at 0 K", "program": "dft", "known_error": "In our tests of r²SCAN on nine mostly stiff crystals without moments, the gap's dE/d ln V was on average 1.0 eV from the measured one and its dE/dP 7 meV per GPa, though a soft crystal's error per GPa can be many times that, and those tests say nothing of a magnet's slopes."}, "notes": ["Its molecules, chains or layers are only weakly bound to one another, so the modulus, and any slope per GPa, is rough.", "The remaining notes are on the crystal's structure and ground state.", "r²SCAN makes azides too stable beside N₂. So an azide can seem stable though the real one would release energy by giving off N₂.", "Without a U, the gap in r²SCAN+rVV10 of a compound with moments on an open d shell can be several times too narrow.", "r²SCAN+rVV10 can choose the wrong magnetic order, or give one to a crystal that really has none."], "caution": "Some of these results are doubtful; see the notes after them.", "values": {"gap_slope_with_pressure_meV_per_GPa": -66.3, "gap_slope_with_log_volume_eV": 1.04, "least_direct_gap_slope_with_log_volume_eV": null, "log_moment_slope_with_log_volume": 0.02, "hydrostatic_bulk_modulus_GPa": 15.7}, "structure": {"cell": {"a": 6.226, "b": 6.582, "c": 11.727, "alpha": 79.23, "beta": 82.77, "gamma": 60.38}, "sites": [["Mn", "1a", 0, 0, 0], ["C", "2i", 0.018, 0.9569, 0.7533], ["C", "2i", 0.1428, 0.0946, 0.7168], ["C", "2i", 0.1814, 0.158, 0.5979], ["C", "2i", 0.1542, 0.2525, 0.1407], ["C", "2i", 0.1719, 0.2484, 0.2702], ["C", "2i", 0.2376, 0.1567, 0.801], ["C", "2i", 0.3122, 0.2789, 0.5611], ["C", "2i", 0.3731, 0.2776, 0.761], ["C", "2i", 0.4093, 0.3366, 0.6436], ["O", "2i", 0.0394, 0.1233, 0.3283], ["O", "2i", 0.2124, 0.1025, 0.9133], ["N", "1e", 0.5, 0.5, 0], ["N", "2i", 0.0421, 0.1018, 0.1408], ["N", "2i", 0.3266, 0.6272, 0.0529], ["H", "2i", 0.0358, 0.4293, 0.0964], ["H", "2i", 0.1077, 0.1093, 0.5351], ["H", "2i", 0.0795, 0.4223, 0.2972], ["H", "2i", 0.3409, 0.3257, 0.4692], ["H", "2i", 0.3333, 0.1805, 0.0942], ["H", "2i", 0.36, 0.1476, 0.3002], ["H", "2i", 0.4513, 0.319, 0.8252], ["H", "2i", 0.5155, 0.4285, 0.6155]], "relaxed_in": "r²SCAN+rVV10", "starting_structure": "a measured one from the Crystallography Open Database"}, "ground_state": {"method": "r²SCAN+rVV10", "program": "dft", "energy_above_hull_meV_per_atom": 254, "band_gap_eV": 1.76, "magnetic_order": "antiferromagnetic"}, "notes_on_the_results": {"notes": ["With 2% less and more volume (steps of 0.02 in ln V), and the shape and atoms relaxed, in the same magnetic order, the pressure changes by +0.34 and −0.28 GPa, which is a bulk modulus of 15.7 GPa. Each 1% of volume changes a by 0.36%, b by 0.15% and c by 0.33%, and the angles too.", "The r²SCAN+rVV10 gap changes by −21 meV when squeezed and by +21 meV when stretched, so dE/d ln V is 1.04 eV and dE/dP is −66.3 meV per GPa.", "The least direct gap changes by −24 meV when squeezed and by +14 meV when stretched. Those make no single slope. The squeezed side alone gives a dE/d ln V of 1.18 eV and the stretched side 0.72, and neither counts as a result.", "The integral of the spin density's size, which is 0.10 μB per atom, changes by −0.05% when squeezed and by +0.05% when stretched, so d ln m/d ln V is 0.02.", "The remaining notes are on the crystal's structure and ground state.", "Its volume ends 6% smaller than in the measured structure from which it began. The calculation leaves out thermal and zero-point expansion."]}, "run_times": {"this_property": ["r²SCAN+rVV10 relaxation in a fixed cell, 11 runs (88 atoms, 54 k-points, spin-polarised): from 58 s (2 steps) to 3.0 min (7 steps) on 16 vCPUs (AMD EPYC), summing to 19 min.", "r²SCAN+rVV10 single point with band energies, 3 runs (88 atoms, 54 k-points, bands at 48 k-points, spin-polarised): 57 to 89 s each on 16 vCPUs (AMD EPYC), summing to 3.7 min.", "Together these used 6.2 vCPU-hours."]}}